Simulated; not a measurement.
{"reaction": "[Ti(OH)₄(H₂O)₂] + HSO₃⁻ + H⁺ ⇌ [Ti(SO₃)(OH)₂(H₂O)₂] + 2 H₂O", "what": "Exchange of hydroxide, oxide or water for HSO₃⁻, and a proton, to give Ti(IV) with 1 × sulfite, at a net charge of 0", "ligand": {"name": "sulfite", "as_a_neutral_molecule": "H₂SO₃", "SMILES_without_its_movable_protons,_and_with_its_donors_numbered": "[O-:1][S:4]([O-:2])=[O:3]"}, "about": "An equilibrium in water at 25 °C and infinite dilution, of the sort that decides what wet etches, cleans and polishes dissolve and keep in solution. A complex here has one central atom, and is given in its lowest form found, with whatever number of bound waters that has. Ions and ligands are crossed to fill series, so many of these species would really precipitate, polymerise or react further, or form too slowly to be seen, and none of that is considered.", "series": ["Exchange of hydroxide, oxide or water for HSO₃⁻, and a proton, to give M(IV) with 1 × sulfite, at a net charge of 0", "Exchange of hydroxide, oxide or water for L, with a charge of −1, and a proton, to give Ti(IV) with 1 × L, at a net charge of 0", "Exchange of hydroxide, oxide or water for HSO₃⁻, and a proton, to give Ti(IV) with n × sulfite, at a net charge of 0", "Exchange of hydroxide, oxide or water for HSO₃⁻, and a proton, to give Ti(IV) with 1 × sulfite, at a net charge of q"], "method": {"solvent": "There are two models of the water, both inside a continuum. The fuller one gives each solute 12 explicit outer waters, beyond any that are bound to its centre. The other has no outer waters. The continuum has no hydrogen bonds, and hydrates small or highly charged ions too weakly, so without outer waters a reaction that neutralises charge is often too favourable by many powers of ten.", "structures": "The learned potential OrbMol-v2, with a cheap continuum and corrections from DFT, searched the number of bound waters, the donors, the protons' places, the shape and the conformation. The lowest forms were then relaxed in B3LYP-D4 by PySCF, in C-PCM water with SMD's radii, with def2-SVP on H to F, def2-TZVP on heavier atoms (less the main groups' f functions), and diffuse functions on N, chalcogens and halogens. They were ranked by their free energy in ωB97M-V, the main method, less 8 kJ/mol for each bound water, which is our estimate of its gain from outer waters. The lowest was given outer waters, as were any close second and any likely form with one or two more bound waters, which may last only among outer ones. The lowest of those was then taken, by that method and the potential's vibrations, or by DFT's own where those were in doubt. It's used in every method. The model with no outer waters uses the form from which that cluster was begun, which needn't be its own lowest. Except under its clusters, a species is described below as it is with no outer waters.", "outer_waters": "The learned potential searched about 250 arrangements of the outer waters on that form, and B3LYP-D4 relaxed the whole of the likeliest cluster in which the solute keeps its protons and ligands. Its vibrations are from one-sided differences of DFT's forces, less the potential's estimate of their anharmonic error. A solute X has the chemical potential of X(H₂O)₁₂, less that of (H₂O)₁₂ at a twelfth of the liquid's concentration. One minimum so stands for the liquid's many arrangements. Bound waters may come off as it relaxes, which leaves more than 12 outer ones, and those further ones are subtracted at water's own chemical potential. The solute's conformation isn't searched again among the waters, so it may keep an inner hydrogen bond that they would really open. A free ligand, or an ion with only water's ligands, usually has the mean of two or three independent searches. Any CCSD(T) value with outer waters is ωB97M-V's, plus what CCSD(T) changes in the reaction without them, in which each proton is for this counted as H₃O⁺ less H₂O. There is none if a species has another form among the waters.", "free_energies": "All methods share the terms for nuclear motion: a rigid rotor with B3LYP-D4's unscaled harmonic vibrations, from differences of its forces, with Grimme's free-rotor entropy for modes under about 100 cm⁻¹. Small imaginary wavenumbers, which waters' nearly free turns often give, count as real. The terms include the spin's multiplicity and the symmetry number, which for a complex and its clusters is that of its donors on the nearest ideal polyhedron, halved if it's chiral and its ligand isn't. A linear complex has the whole molecule's, if that is larger. Other forms, conformers and orbital degeneracy aren't counted. Solutes are at 1 mol/L, and water is the pure liquid.", "stand_ins": "So it searched again, with a closed-shell element standing in for the centre, for the outer waters of [Ti(OH)₄(H₂O)₂], and for the outer waters of [Ti(SO₃)(OH)₂(H₂O)₂]. DFT relaxed both results with the real element, and the second was taken if it was clearly lower or a new form.", "energies": "Final energies are single points by PySCF, in the def2-TZVPD basis with density fitting, in SMD's continuum of water at 25 °C, with SMD18's radii for Br and I and at least 2 Å for each metal. Elements past Kr have def2's scalar-relativistic core potentials, and there is no other relativity, no spin–orbit coupling and no counterpoise correction. The second continuum is C-PCM, with 1.2 times the van der Waals radii (1.32 Å for H, and at least 2.4 Å for metals) and no surface tensions. The values in a vacuum are on the same structures. There most ions with two or more negative charges don't bind their last electrons, which only the basis holds in. CCSD(T) is a composite estimate of its basis limit in a vacuum, with ωB97M-V's solvation energy added: Hartree–Fock in quadruple zeta, MP2's correlation extrapolated from triple and quadruple zeta (both by PySCF), and Psi4's DLPNO-CCSD(T) less its local MP2 in triple zeta, with its normal cut-offs, but for a tight one on pairs and looser ones on triples. The bases are jun-cc-pV(n+d)Z for H, B to F and Al to Cl, cc-pwCVnZ for the d block, and aug-cc-pwCVnZ less its highest diffuse shell for the heavier p block, with core potentials from Cu on. The d block's outer cores and the heavier p block's d shells are correlated, and other cores are frozen. On 14 small reactions of ours, the local approximation was 0.014 eV (0.6% of their mean size) from canonical CCSD(T) on average, and at most 0.04 eV (3%), and bound every complex a little too weakly. The local approximation can err more for a metal's oxo ions than for other species. On seven such reactions it was within 0.04 eV of canonical CCSD(T) for four, and off by 1.0, 2.2 and 2.3 powers of ten for the rest, the last being for HMnO₄'s pKa with no outer waters, which it puts at −2.0 against the canonical −4.3 (about 50% off).", "water": "With outer waters, a water molecule's chemical potential is the step from (H₂O)₁₂ to (H₂O)₁₃, by the means of about 16 searches of each. Without them, it's that of one molecule in the continuum, at 55.34 mol/L.", "protons": "With outer waters, the proton's chemical potential is calculated, as the step from (H₂O)₁₂ to H⁺(H₂O)₁₂. Without them it isn't calculated: its hydration free energy is −1112.5 kJ/mol, which Tissandier and colleagues derived from measurements (as given by Kelly, Cramer and Truhlar, J. Phys. Chem. B 111, 408).", "properties": "Charges, spins and Wiberg's bond orders are of ωB97M-V's orbitals in SMD, in intrinsic atomic orbitals that are built on the free atoms' Hartree–Fock orbitals. The frontier levels are that calculation's too, where the lowest empty one is often a diffuse state, and the dipole is about the centre of mass.", "tests": "Of 464 species that were searched again with twice the starts, 13 came out over 14 kJ/mol lower with outer waters, which is 2.5 powers of ten in a constant, and 13 as much higher. The largest fall was 25 kJ/mol. Of 925 searches of outer waters on ions that had several, 1 ended over 25 kJ/mol above their middle one, or the lower of two. Such a stray is left out, but wouldn't be noticed in a complex with a ligand, which nearly always has only one. In 189 reactions with no outer waters, ωB97M-V/def2-QZVPPD was 2.9 kJ/mol from the main method on average (4.2% of their free energies' mean size). In 189 reactions with no outer waters, ωB97M-V by Psi4 was 0.9 kJ/mol from the main method on average (1.3% of their free energies' mean size).", "runs": "The runs below include those on rival forms, whose warnings needn't apply to the forms that are used."}, "results": [{"model": "with 12 outer waters", "equation": "[Ti(OH)₄(H₂O)₂] + HSO₃⁻ + H⁺ ⇌ [Ti(SO₃)(OH)₂(H₂O)₂] + 2 H₂O", "known_error": "We found too few measured constants of this sort to check it. As a rough guide, this is the check of our binding constants. Against 553 binding constants that were measured, or follow from measured constants, ωB97M-V's values with 12 outer waters were 2.5 powers of ten off on average (50% of their mean size), with a mean error of +1.8.", "scatter": "Independent searches of one solute's outer waters scatter by about 6 kJ/mol, which here is a standard deviation of about 1.4 in the value.", "log₁₀ K of exchange": {"ωB97M-V": 8.6, "PBE0-D3(BJ)": 8.5, "r²SCAN-D4": 6.7, "CCSD(T)": 11.8}, "agreement": "The 4 methods agree in sign, and span 5.1, or 59% of ωB97M-V's value. They share the structures and the model of the water, whose errors aren't in that spread."}, {"model": "with no outer waters", "equation": "[Ti(OH)₄(H₂O)₂] + HSO₃⁻ + H⁺ ⇌ [Ti(SO₃)(OH)₂(H₂O)₂] + 2 H₂O", "known_error": "We found too few measured constants of this sort to check it. As a rough guide, this is the check of our binding constants. Against 553 binding constants that were measured, or follow from measured constants, ωB97M-V's values with no outer waters were 9.3 powers of ten off on average (185% of their mean size), with a mean error of +9.3.", "log₁₀ K of exchange": {"ωB97M-V": 8.7, "PBE0-D3(BJ)": 11.5, "r²SCAN-D4": 9.7, "LC-ωPBE-D3(BJ)": 12.4, "CCSD(T)": 13.5}, "agreement": "The 5 methods agree in sign, and span 4.8, or 55% of ωB97M-V's value. They share the structures and the model of the water, whose errors aren't in that spread.", "in_another_continuum": {"ωB97M-V in C-PCM": 8.5}}], "free_energy's_parts_kJ_per_mol": {"ωB97M-V energy in a vacuum": -1378.8, "ωB97M-V SMD solvation": 170.9, "the protons' cited hydration": 1112.5, "B3LYP-D4 nuclear motion, with spin and symmetry": 46.0, "total with no outer waters": -49.4, "ωB97M-V change to the model with outer waters": 0.3, "total with 12 outer waters": -49.1}, "second_search": {"about": "The species were searched again, with twice the starts and other random numbers, and their outer waters once more. The record's other values are the first search's.", "equation": "[Ti(OH)₄(H₂O)] + HSO₃⁻ + H⁺ ⇌ [Ti(SO₃)(OH)₂(H₂O)₂] + H₂O", "ωB97M-V's log₁₀ K of exchange": {"with 12 outer waters": 8.5, "with no outer waters": 5.8}, "ωB97M-V_free_energy_above_the_first_search's_form_with_no_outer_waters_kJ_per_mol": {"[Ti(OH)₄(H₂O)₂]": -15.9, "HSO₃⁻": -0.1, "[Ti(SO₃)(OH)₂(H₂O)₂]": 0.2}}, "species": [{"species": "[Ti(OH)₄(H₂O)₂]", "spin": "singlet", "coordination_number": 6, "shape": "distorted octahedral", "opposite_each_other": ["H₂O and OH", "H₂O and OH", "OH and OH"], "bonds_to_the_centre": [{"donor": "OH", "B3LYP-D4_lengths_Å": [1.843, 1.851, 1.873, 1.9], "ωB97M-V_bond_orders": [0.96, 0.92, 0.86, 0.77]}, {"donor": "H₂O", "B3LYP-D4_lengths_Å": [2.32, 2.424], "ωB97M-V_bond_orders": [0.22, 0.17]}], "ωB97M-V_charges_e": {"Ti": 1.49, "OH, on average": -0.43, "H₂O, on average": 0.12}, "most_positive_proton": {"on": "O", "ωB97M-V_charge_e": 0.427, "B3LYP-D4_bond_length_Å": 0.97}, "ωB97M-V_levels_eV": {"highest filled": -10.737, "lowest empty": 0.595}, "ωB97M-V_dipole_D": 10.85, "ωB97M-V_SMD_solvation_energy_kJ_per_mol": -156.3, "CCSD_T1_diagnostic": 0.0224, "B3LYP-D4_zero_point_energy_kJ_per_mol": 260.5, "symmetry_number": 2, "searched": {"relaxations by the learned potential": 264, "constitutions ranked by DFT": 17, "forms that DFT began to relax": 7}, "other_forms": [{"form": "[Ti(OH)₄]", "spin": "singlet", "shape": "tetrahedral", "donors": {"OH": 4}, "free_energy_above_it_with_no_outer_waters_kJ_per_mol": {"ωB97M-V": -23.2, "PBE0-D3(BJ)": -31.7, "r²SCAN-D4": -17.3, "LC-ωPBE-D3(BJ)": -33.4}}, {"form": "[Ti(OH)₄(H₂O)]", "spin": "singlet", "shape": "trigonal bipyramidal", "donors": {"OH": 4, "H₂O": 1}, "free_energy_above_it_with_no_outer_waters_kJ_per_mol": {"ωB97M-V": -15.1, "PBE0-D3(BJ)": -18.9, "r²SCAN-D4": -11.7, "LC-ωPBE-D3(BJ)": -19.8}}], "forms_compared_with_outer_waters": {"about": "Each is from its own search, and as DFT left it. Their free energies are by ωB97M-V and the learned potential's vibrations, and are unsure by about 10 kJ/mol. ", "forms": [{"form": "[Ti(OH)₄(H₂O)₂]", "spin": "singlet", "shape": "octahedral", "donors": {"OH": 4, "H₂O": 2}, "free_energy_kJ_per_mol": 0}, {"form": "[Ti(OH)₄(H₂O)]", "spin": "singlet", "shape": "trigonal bipyramidal", "donors": {"OH": 4, "H₂O": 1}, "free_energy_kJ_per_mol": 0}, {"form": "[Ti(OH)₄]", "spin": "singlet", "shape": "tetrahedral", "donors": {"OH": 4}, "free_energy_kJ_per_mol": 4}]}, "its_clusters_with_outer_waters": [{"hydrogen_bonds_given_to_the_outer_waters": 8, "hydrogen_bonds_taken_from_them": 6, "ωB97M-V_charge_on_them_e": 0.03, "B3LYP-D4_bonds_to_the_centre_Å": {"OH": [1.845, 1.846, 1.859, 1.969], "H₂O": [2.232, 2.536]}, "ωB97M-V_chemical_potential_less_that_with_no_outer_waters_kJ_per_mol": 7.1}, {"hydrogen_bonds_given_to_the_outer_waters": 6, "hydrogen_bonds_taken_from_them": 6, "ωB97M-V_charge_on_them_e": 0.01, "B3LYP-D4_bonds_to_the_centre_Å": {"OH": [1.823, 1.834, 1.872, 1.958], "H₂O": [2.372, 2.415]}, "ωB97M-V_chemical_potential_less_that_with_no_outer_waters_kJ_per_mol": -1.8}]}, {"species": "HSO₃⁻", "spin": "singlet", "the_ligands'_movable_protons_are_on": {"O": 1}, "most_positive_proton": {"on": "O", "ωB97M-V_charge_e": 0.393, "B3LYP-D4_bond_length_Å": 0.974}, "ωB97M-V_most_negative_donor's_charge_e": -1.08, "ωB97M-V_levels_eV": {"highest filled": -8.952, "lowest empty": 1.241}, "ωB97M-V_dipole_D": 4.42, "ωB97M-V_SMD_solvation_energy_kJ_per_mol": -289.7, "CCSD_T1_diagnostic": 0.0192, "B3LYP-D4_zero_point_energy_kJ_per_mol": 53.7, "symmetry_number": 1, "searched": {"relaxations by the learned potential": 176, "constitutions ranked by DFT": 2, "forms that DFT began to relax": 3}, "other_forms": [{"form": "HSO₃⁻", "spin": "singlet", "the_ligands'_movable_protons_are_on": {"S": 1}, "free_energy_above_it_with_no_outer_waters_kJ_per_mol": {"ωB97M-V": 0.1, "PBE0-D3(BJ)": -12.4, "r²SCAN-D4": -10.5, "LC-ωPBE-D3(BJ)": -19.4}}], "forms_compared_with_outer_waters": {"about": "Each is from its own search, and as DFT left it. Their free energies are by ωB97M-V and the learned potential's vibrations, and are unsure by about 10 kJ/mol. ", "forms": [{"form": "HSO₃⁻", "spin": "singlet", "the_ligands'_movable_protons_are_on": {"O": 1}, "free_energy_kJ_per_mol": 0}, {"form": "HSO₃⁻", "spin": "singlet", "the_ligands'_movable_protons_are_on": {"S": 1}, "free_energy_kJ_per_mol": 15}]}, "its_clusters_with_outer_waters": [{"hydrogen_bonds_given_to_the_outer_waters": 1, "hydrogen_bonds_taken_from_them": 7, "ωB97M-V_charge_on_them_e": -0.31, "ωB97M-V_chemical_potential_less_that_with_no_outer_waters_kJ_per_mol": 1.4}, {"hydrogen_bonds_given_to_the_outer_waters": 1, "hydrogen_bonds_taken_from_them": 5, "ωB97M-V_charge_on_them_e": -0.25, "ωB97M-V_chemical_potential_less_that_with_no_outer_waters_kJ_per_mol": 1.4}, {"hydrogen_bonds_given_to_the_outer_waters": 1, "hydrogen_bonds_taken_from_them": 6, "ωB97M-V_charge_on_them_e": -0.27, "ωB97M-V_chemical_potential_less_that_with_no_outer_waters_kJ_per_mol": -0.4}]}, {"species": "[Ti(SO₃)(OH)₂(H₂O)₂]", "spin": "singlet", "coordination_number": 6, "shape": "distorted octahedral", "opposite_each_other": ["H₂O and O of SO₃", "H₂O and OH", "O of SO₃ and OH"], "bonds_to_the_centre": [{"donor": "O of SO₃", "B3LYP-D4_lengths_Å": [1.963, 2.029], "ωB97M-V_bond_orders": [0.65, 0.52]}, {"donor": "OH", "B3LYP-D4_lengths_Å": [1.811, 1.811], "ωB97M-V_bond_orders": [1.05, 1.06]}, {"donor": "H₂O", "B3LYP-D4_lengths_Å": [2.131, 2.208], "ωB97M-V_bond_orders": [0.33, 0.27]}], "ωB97M-V_charges_e": {"Ti": 1.45, "SO₃": -1.18, "OH, on average": -0.32, "H₂O, on average": 0.18}, "most_positive_proton": {"on": "O", "ωB97M-V_charge_e": 0.447, "B3LYP-D4_bond_length_Å": 0.972}, "ωB97M-V_levels_eV": {"highest filled": -9.572, "lowest empty": 0.237}, "ωB97M-V_dipole_D": 16.66, "ωB97M-V_SMD_solvation_energy_kJ_per_mol": -213.5, "CCSD_T1_diagnostic": 0.0245, "B3LYP-D4_zero_point_energy_kJ_per_mol": 229.1, "symmetry_number": 0.5, "searched": {"relaxations by the learned potential": 220, "constitutions ranked by DFT": 32, "forms that DFT began to relax": 9}, "other_forms": [{"form": "[Ti(SO₃)(OH)₂(H₂O)]", "spin": "singlet", "shape": "trigonal bipyramidal", "donors": {"O of SO₃": 2, "OH": 2, "H₂O": 1}, "free_energy_above_it_with_no_outer_waters_kJ_per_mol": {"ωB97M-V": 10.4, "PBE0-D3(BJ)": 4.7, "r²SCAN-D4": 12.2, "LC-ωPBE-D3(BJ)": 6.0}}, {"form": "[Ti(SO₃)(OH)₂(H₂O)₃]", "spin": "singlet", "shape": "octahedral", "donors": {"O of SO₃": 1, "OH": 2, "H₂O": 3}, "free_energy_above_it_with_no_outer_waters_kJ_per_mol": {"ωB97M-V": 27.3, "PBE0-D3(BJ)": 22.4, "r²SCAN-D4": 19.4, "LC-ωPBE-D3(BJ)": 28.0}}], "B3LYP-D4_harmonic_wavenumbers_cm⁻¹": "73 88 102 123 175 183 194 203 209 243 250 283 288 299 326 359 371 378 412 447 456 537 539 587 629 660 687 705 727 820 1108 1574 1585 3737 3745 3779 3790 3816 3824", "B3LYP-D4_atoms_Å": "Ti 0.000 0.000 0.000; O -1.434 -1.325 -0.211; S -1.618 -1.252 -1.813; O -0.414 -0.222 -1.974; O -1.185 -2.549 -2.366; O 1.472 -1.045 0.145; O -0.305 0.327 1.755; O -1.405 1.678 -0.292; O 1.326 1.575 -0.551; H 1.991 -1.386 -0.602; H -1.065 0.733 2.202; H -1.430 2.115 -1.159; H -1.423 2.384 0.374; H 2.201 1.335 -0.898; H 1.010 2.330 -1.075", "its_clusters_with_outer_waters": [{"hydrogen_bonds_given_to_the_outer_waters": 6, "hydrogen_bonds_taken_from_them": 6, "ωB97M-V_charge_on_them_e": 0.19, "B3LYP-D4_bonds_to_the_centre_Å": {"O of SO₃": [2.047, 2.149], "OH": [1.771, 1.805], "H₂O": [2.001, 2.251]}, "ωB97M-V_chemical_potential_less_that_with_no_outer_waters_kJ_per_mol": -7.2}], "the_first_cluster's_B3LYP-D4_atoms_Å": "Ti 0.000 0.000 0.000; O -1.700 -1.091 0.331; S -2.418 -0.981 -1.082; O -1.307 -0.041 -1.705; O -2.283 -2.317 -1.738; O 1.050 -1.326 -0.628; O 0.504 0.031 1.698; O -1.244 1.802 0.521; O 1.090 1.412 -0.908; H 0.961 -1.855 -1.446; H 0.088 0.338 2.567; H -1.674 2.214 -0.269; H -1.966 1.544 1.145; H 1.585 1.191 -1.759; H 1.139 2.415 -0.751; O 2.282 0.749 -3.137; H 1.538 0.231 -3.550; H 2.427 1.506 -3.725; O -0.223 4.090 1.721; H -0.917 4.763 1.646; H -0.624 3.267 1.351; O -2.099 2.575 -1.949; H -3.038 2.666 -2.173; H -1.868 1.636 -2.134; O 1.311 3.975 -0.614; H 0.731 4.302 -1.346; H 0.829 4.183 0.217; O -0.639 -4.437 -4.940; H -0.209 -4.107 -5.744; H -1.467 -3.903 -4.856; O -2.924 0.567 2.260; H -2.713 -0.232 1.734; H -3.890 0.609 2.319; O -0.682 0.758 3.918; H -0.447 1.698 4.120; H -1.584 0.781 3.535; O 0.142 -0.665 -3.991; H 0.323 -1.577 -3.677; H -0.467 -0.340 -3.291; O 0.244 -3.161 -2.638; H 0.078 -3.695 -3.449; H -0.654 -2.966 -2.290; O -2.897 -2.929 -4.415; H -2.884 -2.105 -4.925; H -2.731 -2.653 -3.488; O 0.119 3.345 4.354; H -0.481 3.866 4.909; H -0.001 3.700 3.440; O -0.334 4.548 -2.723; H -0.807 5.394 -2.714; H -1.019 3.868 -2.518"}], "run_times": ["a search by a learned potential (OrbMol-v2, with a cheap continuum), with single points by B3LYP-D4 in C-PCM water in PySCF, 3 runs (3 to 18 atoms): 18 to 147 s each on 8 vCPUs (AMD EPYC).", "relaxation of the likeliest forms by B3LYP-D4 in C-PCM water, in PySCF, 6 runs (15 to 18 atoms): 50 to 728 s each on 8 vCPUs (AMD EPYC, Intel Xeon).", "a search by a learned potential (OrbMol-v2, with a cheap continuum), with single points and forces by B3LYP-D4 in C-PCM water in PySCF (18 atoms): 146 s on 8 vCPUs (Intel Xeon).", "relaxation of the likeliest forms by B3LYP-D4 in C-PCM water, in PySCF, 3 runs (3 to 5 atoms): 17 to 62 s each on 4 vCPUs (AMD EPYC, Intel Xeon).", "vibrations by B3LYP-D4 in C-PCM water, in PySCF, 9 runs (3 to 12 atoms): 5 to 366 s each on 4 vCPUs (AMD EPYC).", "def2-TZVPD single points in PySCF, in four functionals in SMD water, and in ωB97M-V also in C-PCM and a vacuum, 26 runs (3 to 18 atoms): 11 to 801 s each on 4 vCPUs (AMD EPYC).", "vibrations by B3LYP-D4 in C-PCM water, in PySCF, 8 runs (12 to 18 atoms): 119 to 434 s each on 16 vCPUs (AMD EPYC, Intel Xeon).", "a search for forms with more bound waters by a learned potential (OrbMol-v2, with a cheap continuum), with single points by B3LYP-D4 in C-PCM water in PySCF, 4 runs (18 to 21 atoms): 45 to 72 s each on 8 vCPUs (AMD EPYC, Intel Xeon).", "a search of outer waters by a learned potential (OrbMol-v2, with a cheap continuum), 23 runs (41 to 54 atoms): 324 to 1,280 s each on 32 vCPUs (AMD EPYC, Intel Xeon).", "relaxation with outer waters by B3LYP-D4 in C-PCM water, in PySCF, 38 runs (41 to 54 atoms): 305 to 1,331 s each on 16 vCPUs (AMD EPYC, Intel Xeon).", "a search of outer waters by a learned potential (OrbMol-v2, with a cheap continuum), with a closed-shell stand-in for the centre, 15 runs (45 to 54 atoms): 612 to 1,769 s each on 32 vCPUs (AMD EPYC, Intel Xeon).", "def2-TZVPD single points in PySCF, in three functionals in SMD water, 14 runs (45 to 51 atoms): 751 to 1,334 s each on 16 vCPUs (AMD EPYC).", "vibrations with outer waters by B3LYP-D4 in C-PCM water, in PySCF, 14 runs (41 to 51 atoms): 1,027 to 2,762 s each on 32 vCPUs (AMD EPYC, Intel Xeon).", "def2-TZVPD single points in PySCF, in three functionals in SMD water, 8 runs (41 atoms): 715 to 1,202 s each on 8 vCPUs (AMD EPYC, Intel Xeon).", "a search by a learned potential (OrbMol-v2, with a cheap continuum), with single points and forces by B3LYP-D4 in C-PCM water in PySCF, 4 runs (5 to 21 atoms): 52 to 782 s each on 16 vCPUs (AMD EPYC, Intel Xeon).", "a search by a learned potential (OrbMol-v2, with a cheap continuum), with single points by B3LYP-D4 in C-PCM water in PySCF (15 atoms): 229 s on 16 vCPUs (AMD EPYC).", "def2-TZVPD single points in PySCF, in three functionals in SMD water (54 atoms): 834 s on 32 vCPUs (AMD EPYC)."]}